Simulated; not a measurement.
{"property": "energy of a planar fault in a random alloy", "host": "Si", "host_structure": "diamond-cubic", "alloy": "Si(1−x)Sn(x) at x = 0.167", "fault": "intrinsic stacking fault on (1 1 1)", "series": ["The intrinsic stacking fault on (1 1 1) in diamond-cubic Si(1−x)Sn(x)"], "definition": "The energy is the excess over the same cell before it slips, for each unit of area. It's the mean over six planes, each slipped in turn in its three directions, with no atoms changing places, and so with no segregation. The alloy is taken as random, in the host's structure, and needn't be stable so.", "method": "r²SCAN, with plane waves and PAW, in a leaning periodic cell of 144 atoms with no vacuum, and one fault in its 19 Å. The cell is a special quasirandom one of our own making, with as many guests in each plane, annealed so that their pairs, and the changes in those on slipping, are near a random alloy's. Its volume and atoms were relaxed. After each slip the atoms and the cell's height relaxed again. The plane waves faded out smoothly about a cutoff of 300 eV, with Gaussian smearing of 0.02 eV, and energies are taken to zero width. It was relaxed on 2×2×1 k-points, and its energy is on 3×3×2. The DFT code's search for lower electronic states ran on each final structure, and included magnetic ones. HSE06 and PBEsol repeated every slip as single points on r²SCAN's structures, at 300 and 300 eV. The structures were scaled by 0.998 for PBEsol, which brings the pure host to that functional's own volume. HSE06 took the coarser mesh, and its energies add r²SCAN's change from that to the finer one. There is no spin–orbit coupling, and no vibration or temperature. r²SCAN took 3 such cells, from different seeds, and the energy is their mean. The other methods took the first alone, and add r²SCAN's change from that to the mean. The details below are the first's.", "known_errors": "The changes from the pure host missed their check against six measured alloys, of Cu, Ag, Ni and Ge. All fell, as measured, but five fell too far, and the median error was 91% (19 mJ/m²). In Cu that can take the energy below zero, where the measured ones stay positive. The one semiconductor was GeSi, whose measured change is within its own error. Real alloys needn't be random. Denser k-meshes moved three metallic alloys' energies by about 2 mJ/m² or less, which is up to a third of a small one. Six pure metals in this short cell were within 3 mJ/m² of their own records, which is 16% for Ag. Dilute cells from different seeds can be alike, and then understate the error.", "fault_energy_mJ_per_m2": {"r2SCAN": 44.2, "HSE06": 41.8, "PBEsol": 28.4}, "agreement": "The methods agree on the sign. They span 15.8, or 41% of their mean size.", "by_cell_r2SCAN_mJ_per_m2": [45.5, 46.4, 40.5], "by_slip_mJ_per_m2": {"r2SCAN": [55.8, 47.7, 34.4, 37.5, 47.9, 44.6, 56.5, 27.5, 43.1, 46.0, 71.0, 74.5, 75.5, 38.4, 36.0, 32.8, 15.3, 35.1], "HSE06": [53.8, 45.2, 31.8, 35.1, 45.3, 42.3, 54.0, 25.1, 40.8, 43.1, 68.9, 72.3, 73.5, 36.3, 33.4, 30.4, 12.9, 33.0], "PBEsol": [41.0, 29.0, 21.9, 22.2, 34.3, 25.5, 39.8, 14.0, 26.2, 28.2, 51.4, 58.1, 55.2, 25.1, 21.1, 19.2, 1.8, 22.4]}, "standard_deviation_of_single_slips_r2SCAN_mJ_per_m2": 16.2, "at_the_fault_r2SCAN": {"on_the_coarser_mesh_mJ_per_m2": 45.5, "expansion_along_the_normal_ang": 0.038, "bonds_across_a_plane": {"Si–Si": {"count": 25.0, "mean_ang": 2.378}, "Si–Sn": {"count": 10.0, "mean_ang": 2.572}, "Sn–Sn": {"count": 1.0, "mean_ang": 2.745}}}, "before_the_slip_r2SCAN": {"a_ang": 5.623, "a_over_the_host's": 1.0329, "bonds_in_the_cell": {"Si–Si": {"count": 200.0, "mean_ang": 2.379}, "Si–Sn": {"count": 80.0, "mean_ang": 2.564}, "Sn–Sn": {"count": 8.0, "mean_ang": 2.733}}, "mean_bader_charges_e": {"Si": -0.03, "Sn": 0.16}, "cell_ang": [[11.929, -6.887, 0.0], [0.0, 13.775, 0.0], [0.0, 0.0, 19.48]], "atoms_ang": ["Si 2.022 1.142 0.382", "Si 4.041 4.357 0.534", "Si 5.957 1.122 0.419", "Si 7.881 4.619 0.199", "Si 9.702 1.237 0.418", "Sn -0.048 11.511 0.449", "Sn 1.969 8.204 0.466", "Si 4.051 -2.233 0.370", "Si 6.207 8.135 0.269", "Si 7.932 -2.257 0.476", "Si 9.945 -5.708 0.393", "Si 0.027 4.395 0.458", "Si 2.009 1.123 2.796", "Si 3.967 4.476 2.894", "Si 5.928 1.071 2.841", "Sn 7.832 4.524 2.763", "Si 9.894 1.303 2.792", "Si 0.162 11.409 2.997", "Si 1.911 8.061 2.999", "Si 3.929 -2.263 2.775", "Sn 5.990 8.052 2.812", "Si 7.819 -2.301 2.846", "Si 10.006 -5.546 2.782", "Si 0.165 4.502 2.784", "Si 3.976 2.215 3.674", "Si 5.791 5.671 3.772", "Si 7.880 2.153 3.701", "Sn 10.039 5.845 3.731", "Si -0.066 9.172 3.730", "Si 2.036 -1.106 3.636", "Si 3.857 9.277 3.542", "Si 5.871 -1.197 3.618", "Si 8.064 -4.496 3.713", "Sn 10.001 -1.137 3.589", "Si 0.092 2.289 3.616", "Si 2.040 5.726 3.480", "Si 4.015 2.227 6.072", "Si 6.012 5.706 6.135", "Si 7.896 2.420 6.072", "Si 9.948 5.786 6.264", "Si -0.242 9.139 6.091", "Si 1.943 -0.981 6.022", "Sn 4.136 9.136 6.075", "Si 5.830 -1.210 5.996", "Si 8.055 -4.562 6.099", "Si 10.054 -1.235 6.150", "Si 0.012 2.226 6.016", "Sn 2.004 5.686 6.041", "Si -0.020 0.041 6.920", "Si 1.998 3.235 6.801", "Si 3.945 -0.030 6.848", "Si 5.935 3.463 6.897", "Sn 7.925 -0.024 6.883", "Si 9.836 3.504 6.891", "Si -0.075 6.931 6.944", "Sn 1.855 10.386 6.942", "Si 4.113 6.768 7.010", "Si 6.158 -3.353 6.945", "Si 7.969 6.910 6.897", "Si 10.040 -3.493 6.800", "Si -0.020 -0.045 9.315", "Sn 2.059 3.395 9.382", "Si 3.856 -0.137 9.216", "Si 6.012 3.588 9.295", "Si 7.918 -0.151 9.426", "Si 9.894 3.572 9.256", "Si 0.138 6.928 9.289", "Si 1.957 10.321 9.502", "Si 4.021 6.945 9.359", "Si 5.934 -3.418 9.330", "Si 7.927 6.886 9.273", "Sn 9.927 -3.475 9.378", "Si 1.973 0.921 10.126", "Si 4.136 4.730 10.187", "Sn 5.881 1.160 10.178", "Si 7.965 4.649 10.120", "Sn 9.961 1.185 10.213", "Si -0.036 11.478 10.027", "Si 2.027 8.040 10.172", "Si 3.948 -2.310 10.133", "Si 6.000 8.070 9.978", "Si 7.800 -2.320 10.278", "Si 9.897 -5.931 10.174", "Si 0.028 4.769 10.180", "Si 2.049 0.956 12.453", "Si 3.998 4.707 12.558", "Si 6.115 1.059 12.732", "Si 7.931 4.523 12.547", "Si 9.939 1.161 12.778", "Sn -0.055 11.488 12.599", "Si 1.941 8.032 12.576", "Si 4.013 -2.217 12.534", "Sn 5.959 8.036 12.542", "Si 7.955 -2.279 12.649", "Si 9.763 -5.837 12.547", "Si -0.010 4.808 12.513", "Sn 3.991 2.293 13.436", "Si 6.014 5.593 13.409", "Si 7.987 2.293 13.466", "Si 9.756 5.762 13.482", "Si -0.001 9.073 13.482", "Si 2.096 -1.139 13.465", "Si 3.836 9.307 13.205", "Si 5.999 -1.188 13.470", "Si 8.012 -4.509 13.435", "Si 9.899 -1.105 13.385", "Sn -0.005 2.300 13.145", "Si 1.996 5.768 13.348", "Si 4.021 2.292 16.003", "Si 6.152 5.562 15.769", "Si 7.943 2.301 15.855", "Si 9.923 5.702 15.859", "Si -0.015 9.209 15.849", "Si 2.013 -1.112 15.864", "Sn 3.967 9.369 15.742", "Si 5.998 -1.087 15.865", "Si 7.864 -4.647 15.797", "Si 9.868 -0.975 15.743", "Sn 0.130 2.223 15.882", "Si 1.850 5.630 15.716", "Si -0.003 -0.163 16.696", "Si 2.142 3.494 16.758", "Si 3.994 -0.003 16.709", "Si 6.009 3.374 16.676", "Si 7.936 0.072 16.653", "Si 9.899 3.414 16.595", "Si -0.044 6.899 16.465", "Si 1.868 10.448 16.640", "Sn 4.006 6.741 16.465", "Si 6.083 -3.319 16.667", "Si 7.986 6.865 16.608", "Sn 9.843 -3.330 16.741", "Si 0.001 0.147 19.066", "Si 2.043 3.409 19.126", "Si 4.001 0.020 19.095", "Si 5.971 3.363 19.055", "Si 7.873 -0.014 19.088", "Si 9.789 3.412 18.967", "Sn -0.190 6.799 19.026", "Si 2.108 10.535 18.960", "Sn 4.150 6.759 19.183", "Si 6.039 -3.375 19.047", "Si 8.044 6.906 18.984", "Si 9.885 -3.435 19.286"]}, "run_times": ["r²SCAN relaxation of the perfect crystal, in the DFT code (2 atoms): 6 s on 8 vCPUs (AMD EPYC).", "r²SCAN relaxation and single point of the perfect alloy, in the DFT code, 3 runs (144 atoms): 289 to 329 s each on 16 vCPUs (AMD EPYC).", "r²SCAN relaxation and single point of the alloy, slipped on one plane, in the DFT code, 54 runs (144 atoms): 239 to 436 s each on 16 vCPUs (AMD EPYC).", "HSE06 single points on r²SCAN's structures, in the DFT code (144 atoms): 119 s on one H200.", "PBEsol search for the perfect crystal's volume, in the DFT code (2 atoms): 4 s on 8 vCPUs (AMD EPYC).", "PBEsol single points on r²SCAN's structures, in the DFT code, 19 runs (144 atoms): 100 to 155 s each on 16 vCPUs (AMD EPYC)."]}